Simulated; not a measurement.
{"formula": "Y2AsS", "space_group": "R-3m", "property": "Bader charges", "method": {"name": "r²SCAN, with Bader's analysis of the density", "program": "our DFT code", "known_error": "In our tests on over 100 crystals, our DFT code's and VASP's mean charges of an element differed by 0.01 e in the median, and by about 0.3 e at most, in perchlorates, where our DFT code's match a calculation with all the electrons."}, "notes": ["A Bader charge is not an oxidation state: in a salt it's usually smaller, and in an alloy it also counts how the atoms share the space.", "Our own script averages the atoms' charges, and gives any maximum of the density on a bond between two like atoms of a non-metal or metalloid to those atoms.", "Electrons between the atoms, as in an electride, count as an atom's unless the density has a maximum there."], "structure": {"cell": {"a": 4.027, "c": 19.596}, "sites": [["Y", "6c", 0, 0, 0.2499], ["As", "3a", 0, 0, 0], ["S", "3b", 0, 0, 0.5]], "relaxed_in": "r²SCAN", "starting_structure": "a calculated one from the Materials Project"}, "values": {"mean_charges_e": {"Y": 1.79, "As": -1.95, "S": -1.63}, "mean_basin_volumes_Å3": {"Y": 15.5, "As": 32.2, "S": 28.6}}, "ground_state": {"method": "r²SCAN", "program": "our DFT code", "energy_above_hull_meV_per_atom": 2, "magnetic_order": "none"}, "run_times": {"this_property": ["Our DFT code, r²SCAN single point with Bader charges (4 atoms, 2,704 k-points): 19 s on 4 vCPUs (AMD EPYC)."]}}